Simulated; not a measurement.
{"formula": "BiZn2VO6", "space_group": "P-1", "property": "refractive index and optical absorption", "method": {"name": "r²SCAN by independent particles, moved to HSE06's gap, without excitons, local fields, phonons or spin–orbit coupling", "program": "dft", "known_error": "In our tests on 54 crystals with direct gaps over 1.2 eV, it missed the refractive index measured below the gap by 3% on average, while Abbe numbers were about a quarter too high, and absorption near the edge was often only half the measured."}, "notes": ["If p, d or f levels of Bi form a band edge, spin–orbit coupling mixes them, which can brighten a weak or forbidden transition, though not one that parity forbids, and can shrink the spread between polarisations.", "The onsets share the error of HSE06's gap. In our tests on 35 oxides of early transition metals to which it gave over 4 eV, HSE06's gap was always wider than the measured one, mostly an edge of absorption, by 1.0 eV on average.", "Coordinates of k are in the reciprocal axes of the conventional cell."], "caution": "Some of these results are doubtful; see the notes after them.", "structure": {"cell": {"a": 5.725, "b": 6.863, "c": 6.897, "alpha": 80.32, "beta": 79.11, "gamma": 80.56}, "sites": [["Bi", "2i", 0.2157, 0.2963, 0.2147], ["Zn", "2i", 0.2762, 0.9082, 0.5885], ["Zn", "2i", 0.2792, 0.3876, 0.6719], ["V", "2i", 0.2284, 0.8052, 0.1148], ["O", "2i", 0.009, 0.3131, 0.8941], ["O", "2i", 0.135, 0.6605, 0.6209], ["O", "2i", 0.1393, 0.9848, 0.279], ["O", "2i", 0.3373, 0.9058, 0.8823], ["O", "2i", 0.3581, 0.1904, 0.494], ["O", "2i", 0.4448, 0.6222, 0.1944]], "relaxed_in": "r²SCAN", "starting_structure": "a calculated one from the Materials Project"}, "values": {"refractive_index_at_long_wavelengths": 2.13, "electronic_permittivity": 4.55, "refractive_index_at_589_nm": 2.2, "refractive_index_at_589_nm_by_polarisation": {"at 25° from c": 2.17, "at 37° from b": 2.2, "at 24° from a": 2.23}, "birefringence_at_long_wavelengths": 0.054, "birefringence_at_589_nm": 0.058, "abbe_number": 22, "onset_of_direct_absorption_at_1_per_μm_eV": 4.08, "onset_above_band_gap_eV": 0.04, "onset_of_direct_absorption_at_10_per_μm_eV": 4.3, "direct_absorption_at_589_nm_per_μm": 0, "efficiency_of_an_ideal_solar_cell_0.5_μm_thick_by_direct_absorption_percent": 0.0}, "ground_state": {"method": "r²SCAN", "program": "dft", "energy_above_hull_meV_per_atom": 3, "magnetic_order": "none"}, "notes_on_the_results": {"notes": ["Every transition is moved up by 1.05 eV, which makes the least direct gap 4.07 eV, as in HSE06. The band gap in HSE06 is 4.05 eV, and without phonons nothing is absorbed between the two.", "The transition across r²SCAN's least direct gap, at the zone-boundary point k = (0, 0.5, 0.5), is weak: its Kane energy 2|p|²/m is 0.23 eV, as a mean over polarisations. The first transition at that point whose mean Kane energy is 1 eV or more lies 1.46 eV higher.", "Some polarisation reaches 1 per μm at 4.07 eV, and at 4.19 eV all of them do, a spread of 0.12 eV. The first polarisation lies at 38° from b and the last at 37° from a, 86° apart.", "Up to 11 eV, the mean ε₂, smoothed, has peaks of 6.6 at 7.2 eV and 6.6 at 8.1 eV.", "Spin–orbit coupling, which is left out, narrows the least direct gap by 0.06 eV, and may move the onsets by as much.", "The remaining notes are on the crystal's structure and ground state.", "Without spin–orbit coupling, a wide gap in r²SCAN of an oxide of Bi is typically within about 10% of the measured edge of absorption."]}, "run_times": {"this_property": ["HSE06 single point with band energies (20 atoms, 30 k-points, bands at 5 k-points): 24 s on 16 vCPUs (AMD EPYC).", "r²SCAN single point with independent-particle optics, 2 runs (20 atoms, 64 k-points): 16 s (1 k-point for the optics, 41 empty bands) and 4.4 min (68 empty bands) on 16 vCPUs (AMD EPYC).", "Together these used 81 vCPU-minutes."]}}